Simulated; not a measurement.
{"material": "amorphous Si₅₃Al₄₇ oxynitride with 18% N", "family": "silicate glasses and oxynitrides", "design": {"base": "Si", "second": "Al", "second_percent": 47, "third": null, "third_percent": 0, "fourth": null, "fourth_percent": 0, "nitrogen": 18}, "nominal_atomic_percent": {"Al": 17.94, "N": 11.13, "O": 50.69, "Si": 20.23}, "method": "One cell of this glass, which learned potentials quenched from the melt and DFT then relaxed. One cell's values scatter about the glass's. Springs kept the hot anions from pairing. So fast a quench leaves more disorder than a real glass has, and the composition may really crystallise or unmix. VASP then calculated the cells in r²SCAN+rVV10 at one k-point, without spin. A cell counts as relaxed if no force is over 0.15 eV/Å. A learned potential proposes how the ions follow a strain or a field, and directions in which it slides are pinned. That can leave one cell's modulus a fifth too high. The moduli are Voigt's averages, an upper bound. Neighbours are counted within 1.32 times the cation's usual distance to its three nearest anions, and their means are over the cations. The mean bond length averages each kind of bond's median. The formation energy is from the elements' crystals and molecules, whose runs had their own cutoff and k-meshes, with no correction. The electrons' responses are plain r²SCAN's. The spectrum is of independent electrons on a finer mesh, with the empty bands raised by HSE06's shift. Tauc's line is fitted where α is 30,000 to 200,000 per cm, and no gap is given where it ends well below the cells' lowest transitions. The index is at 633 nm, from ε∞ in a finite field, with that spectrum's dispersion.", "check_against_measurements": {"summary": "Against measurements on dense films and bulk glasses of oxides and oxynitrides, this method's mean error, and its root-mean-square error in a change, were: density 1% low and 5% (45 cases); Young's modulus 18% low and 21% (29 cases); index 1% high and 3% (34 cases); dielectric constant κ 3% low and 37% (76 cases); Tauc gap 13% low and 23% (31 cases, and 1 with no value). Over amorphous materials of all sorts, they were 1% high and 2% for 50 bond lengths, and 1% high and 13% for 53 coordination numbers. No formation energy or thermal conductivity was compared.", "properties": {"density": {"bar": "met", "least_change_taken_as_resolved": "12%"}, "Young's modulus": {"bar": "missed, with an error in a change of 21% (23% among films), against a bar of 11% and 64% for predicting no change", "least_change_taken_as_resolved": "26%"}, "refractive index": {"bar": "missed, with an error in a change of 4.1% among films, against a bar of 3.5% and 19% for predicting no change", "least_change_taken_as_resolved": "7%"}, "dielectric constant κ": {"bar": "missed, with an error in a change of 37% (45% among films), against a bar of 15% and 90% for predicting no change", "least_change_taken_as_resolved": "45%"}, "Tauc gap": {"bar": "missed, with an error in a change of 23%, against a bar of 9% and 39% for predicting no change", "least_change_taken_as_resolved": "26%"}, "mean bond length": {"bar": "missed, with an error in a change of 2.7% among films, against a bar of 2% and 22% for predicting no change", "least_change_taken_as_resolved": "4%"}, "mean coordination number": {"bar": "missed, with an error in a change of 13% (15% among films), against a bar of 10% and 69% for predicting no change", "least_change_taken_as_resolved": "17%"}}}, "atoms_in_the_cell": {"Al": 17, "N": 11, "O": 49, "Si": 20}, "density_g_per_cm3": 2.822, "youngs_modulus_gpa": 140.131, "mean_coordination": 4.162, "mean_bond_length_angstrom": 1.728, "formation_energy_ev_per_atom": -2.652, "static_dielectric_constant": 6.95, "refractive_index": 1.674, "tauc_gap_ev": 5.66, "bulk_modulus_gpa": 98.361, "shear_modulus_gpa": 55.495, "electronic_dielectric_constant": 2.758, "hse06_gap_between_levels_at_gamma_ev": 4.596, "failures": [], "structure_from_the_learned_potential": {"cubic_cell_side_angstrom": 10.499, "positions_angstrom": {"Al": [[3.579, 5.091, 0.223], [5.935, 2.414, 5.547], [7.325, 4.215, 1.874], [10.075, 3.057, 3.035], [1.743, 9.215, 8.888], [3.411, 7.689, 4.093], [0.48, 1.0, 0.766], [7.271, 1.503, 2.903], [1.061, 6.734, 10.022], [5.781, 1.67, 0.253], [4.975, 8.916, 6.232], [6.366, 9.596, 4.064], [8.491, 4.272, 4.852], [3.152, 2.57, 1.761], [2.7, 1.411, 9.985], [5.072, 5.303, 6.818], [6.88, 2.97, 7.766]], "N": [[3.297, 1.644, 8.356], [2.426, 1.923, 3.313], [2.534, 7.827, 5.806], [7.671, 10.265, 2.855], [8.521, 6.073, 4.553], [1.384, 10.195, 7.002], [1.696, 2.494, 0.611], [5.148, 3.416, 6.962], [8.06, 8.388, 0.655], [6.858, 7.881, 3.34], [4.033, 4.191, 1.762]], "O": [[8.277, 3.231, 3.233], [3.843, 6.752, 10.337], [0.894, 5.619, 6.49], [6.115, 1.274, 4.226], [7.507, 9.701, 8.518], [9.098, 0.017, 6.652], [6.689, 2.559, 1.509], [6.741, 9.514, 5.887], [8.324, 3.181, 8.602], [9.637, 1.525, 10.24], [1.746, 9.907, 4.334], [0.256, 1.223, 4.993], [10.487, 1.99, 7.647], [1.425, 0.188, 9.853], [10.237, 3.859, 4.685], [1.474, 8.317, 0.177], [5.529, 7.781, 7.391], [10.366, 4.098, 1.71], [3.427, 5.741, 7.156], [2.804, 1.952, 5.896], [1.432, 10.322, 1.914], [4.186, 10.371, 6.587], [4.71, 8.873, 4.469], [10.392, 1.397, 2.564], [2.255, 4.25, 4.71], [5.807, 8.19, 9.83], [4.018, 6.109, 3.767], [1.768, 5.285, 0.267], [6.311, 5.064, 3.141], [7.836, 7.007, 8.991], [4.079, 1.491, 0.671], [5.794, 2.513, 9.224], [5.902, 5.494, 8.392], [4.549, 3.432, 4.307], [9.94, 6.479, 10.375], [3.475, 9.034, 8.899], [3.78, 9.179, 0.968], [2.357, 7.933, 2.728], [5.987, 6.049, 5.483], [7.699, 5.525, 0.82], [3.703, 4.017, 9.39], [6.459, 0.108, 0.218], [7.422, 3.431, 5.866], [0.606, 6.195, 3.955], [9.521, 8.074, 2.878], [10.368, 8.271, 5.361], [6.772, 1.32, 6.98], [0.104, 3.865, 9.465], [1.454, 7.363, 8.343]], "Si": [[1.335, 8.999, 5.607], [8.054, 8.682, 2.384], [6.878, 6.452, 4.201], [7.533, 10.388, 7.03], [9.727, 2.576, 8.997], [2.957, 0.761, 6.982], [1.171, 0.737, 3.551], [4.368, 2.952, 8.414], [2.992, 2.826, 4.591], [9.826, 7.189, 4.204], [2.136, 6.623, 6.963], [4.155, 8.303, 10.148], [2.242, 8.93, 1.524], [6.285, 7.021, 8.554], [0.004, 0.811, 6.555], [0.899, 5.01, 5.001], [7.11, 9.335, 10.068], [4.622, 4.77, 3.209], [0.812, 3.929, 0.407], [8.404, 6.77, 0.028]]}}, "structure_relaxed_by_dft": {"cubic_cell_side_angstrom": 10.485, "positions_angstrom": {"Al": [[3.583, 5.084, 0.224], [5.913, 2.399, 5.543], [7.299, 4.207, 1.868], [10.052, 3.054, 3.035], [1.73, 9.196, 8.883], [3.412, 7.682, 4.09], [0.464, 0.996, 0.762], [7.262, 1.504, 2.904], [1.061, 6.718, 10.014], [5.77, 1.668, 0.247], [4.98, 8.915, 6.215], [6.362, 9.608, 4.049], [8.47, 4.265, 4.854], [3.155, 2.565, 1.759], [2.69, 1.39, 9.982], [5.064, 5.287, 6.81], [6.862, 2.976, 7.75]], "N": [[3.291, 1.625, 8.355], [2.435, 1.915, 3.313], [2.53, 7.816, 5.8], [7.677, 10.261, 2.846], [8.513, 6.063, 4.544], [1.38, 10.184, 6.992], [1.691, 2.486, 0.611], [5.124, 3.402, 6.949], [8.055, 8.378, 0.65], [6.849, 7.879, 3.333], [4.035, 4.188, 1.765]], "O": [[8.254, 3.217, 3.234], [3.861, 6.742, 10.334], [0.893, 5.606, 6.488], [6.099, 1.252, 4.224], [7.519, 9.68, 8.504], [9.088, 0.028, 6.632], [6.68, 2.55, 1.506], [6.738, 9.502, 5.874], [8.309, 3.199, 8.575], [9.614, 1.533, 10.218], [1.744, 9.89, 4.325], [0.259, 1.224, 4.978], [10.474, 2.007, 7.623], [1.404, 0.177, 9.843], [10.215, 3.852, 4.682], [1.479, 8.296, 0.182], [5.519, 7.771, 7.371], [10.35, 4.098, 1.713], [3.426, 5.734, 7.158], [2.783, 1.961, 5.903], [1.429, 10.306, 1.911], [4.182, 10.367, 6.555], [4.708, 8.862, 4.456], [10.381, 1.401, 2.555], [2.253, 4.248, 4.696], [5.807, 8.181, 9.806], [4.026, 6.103, 3.786], [1.776, 5.277, 0.272], [6.307, 5.054, 3.143], [7.834, 7.0, 8.968], [4.07, 1.482, 0.672], [5.784, 2.515, 9.211], [5.897, 5.482, 8.383], [4.548, 3.423, 4.305], [9.93, 6.466, 10.366], [3.469, 9.029, 8.89], [3.782, 9.168, 0.976], [2.356, 7.912, 2.73], [5.99, 6.023, 5.486], [7.677, 5.517, 0.818], [3.685, 4.008, 9.382], [6.44, 0.105, 0.201], [7.401, 3.416, 5.861], [0.609, 6.187, 3.948], [9.517, 8.066, 2.873], [10.348, 8.261, 5.363], [6.756, 1.315, 6.98], [0.105, 3.872, 9.451], [1.455, 7.354, 8.335]], "Si": [[1.329, 8.987, 5.599], [8.05, 8.68, 2.381], [6.87, 6.457, 4.202], [7.528, 10.375, 7.02], [9.708, 2.588, 8.974], [2.95, 0.758, 6.976], [1.178, 0.735, 3.538], [4.35, 2.944, 8.402], [2.988, 2.821, 4.591], [9.809, 7.178, 4.199], [2.135, 6.612, 6.955], [4.157, 8.297, 10.136], [2.24, 8.912, 1.529], [6.282, 7.013, 8.533], [0.009, 0.816, 6.542], [0.893, 5.001, 4.994], [7.112, 9.321, 10.051], [4.62, 4.764, 3.214], [0.814, 3.925, 0.411], [8.393, 6.759, 0.026]]}}, "run_times": ["melt and quench on the learned potential PET-MAD-S 1.6 (with VASP's single points, to correct its pressure), 6 runs (97 to 102 atoms): 5,335 to 7,979 s each on 4 vCPUs (AMD EPYC).", "r²SCAN+rVV10 relaxation in VASP, 6 runs (97 to 102 atoms): 202 to 482 s each on 16 vCPUs (AMD EPYC, Intel Xeon).", "r²SCAN response to a field in VASP, 4 runs (97 to 102 atoms): 659 to 1,194 s each on 16 vCPUs (AMD EPYC).", "r²SCAN+rVV10 force constants in VASP, 4 runs (97 to 102 atoms): 360 to 800 s each on 16 vCPUs (AMD EPYC, Intel Xeon).", "r²SCAN+rVV10 elastic constants in VASP, 6 runs (97 to 102 atoms): 578 to 1,624 s each on 16 vCPUs (AMD EPYC, Intel Xeon).", "HSE06 levels in VASP, 4 runs (97 to 102 atoms): 79 to 144 s each on 16 vCPUs (AMD EPYC, Intel Xeon).", "r²SCAN optical spectrum in VASP, 4 runs (97 to 102 atoms): 404 to 691 s each on 16 vCPUs (AMD EPYC)."]}